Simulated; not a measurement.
{"formula": "Pr2(CO3)3", "space_group": "I2_13", "property": "orbital make-up of the electronic states", "method": {"name": "r²SCAN, with Löwdin's projections of the states", "program": "our DFT code", "known_error": "In our tests on 61 crystals, our DFT code and VASP agreed within 0.05 eV on a centre and 1 point on a share nine times in ten, but another choice of orbitals often changes a share by 10 to 60% of itself, and typically moves a centre by 0.1 eV, or by 0.3 for an early metal's d and 0.7 for a metal's p."}, "notes": ["Our DFT code projects the states on free atoms' orbitals, made orthogonal by Löwdin's method, and our own script averages over energy, so counts and shares are approximate.", "A shell's centre is the mean energy of the middle 80% of its filled states, over all its element's atoms, and its marks are the means around their 10% and 90% points. Its count includes its share of the bonds, so a formally empty shell has one too.", "What a shell has below the lowest energy that is counted, as in the 2s bands of N, O and F, is left out, so its count can be short.", "Energies are from the valence-band top, and states are counted down to −12 eV. A shell may have gaps between its marks, so its centre is a mean and needn't be a level. Weight in a distant band can pull a mark far out, and the centre too.", "The shares of the highest filled and the lowest empty state are means over any states that are degenerate with them. Those within 0.3 eV can differ, since a flatter band nearby can outweigh that state.", "The rest of the states lies in shells that aren't named, such as most elements' outer s, or in no orbital, as between the atoms. Most metals' empty p shells aren't projected on, so their neighbours' counts and shares take in part of that weight.", "The d shell of Pr is wide enough to take in part of the neighbours' states, so its weight in the filled states can be too high.", "The remaining notes are on the crystal's structure and ground state.", "Pr is calculated as trivalent, with its 4f electrons held in the core, so their moment and levels are left out. Its PAW file is pslibrary's, regenerated with an added f projector that was set by agreement with VASP.", "Pr's filled 4f level can really lie above the anions' bands, and narrow the gap greatly.", "The gap in r²SCAN is usually too narrow, unless a real 4f level lies inside it."], "structure": {"cell": {"a": 9.459}, "sites": [["Pr", "8a", 0.0257, 0.0257, 0.0257], ["C", "12b", 0.3316, 0, 0.25], ["O", "12b", 0.468, 0, 0.25], ["O", "24c", 0.0067, 0.3681, 0.2664]], "relaxed_in": "r²SCAN", "starting_structure": "a guess, made by putting other elements into another crystal's structure, and relaxing or resizing it with learned potentials"}, "values": {"filled_shells": {"Pr 5d": {"electrons_per_atom": 1.1, "centre_eV": -2.99, "lower_mark_eV": -6.8, "upper_mark_eV": -0.5}, "C 2p": {"electrons_per_atom": 1.4, "centre_eV": -5.32, "lower_mark_eV": -6.0, "upper_mark_eV": -4.9}, "O 2p": {"electrons_per_atom": 4.7, "centre_eV": -2.56, "lower_mark_eV": -6.4, "upper_mark_eV": -0.4}}, "shares_within_0.3_eV_of_the_valence_band_top_percent": {"O 2p": 94, "Pr 5d": 4, "the rest": 2}, "shares_within_0.3_eV_of_the_conduction_band_bottom_percent": {"Pr 5d": 46, "C 2p": 29, "O 2p": 15, "the rest": 10}, "shares_of_the_highest_filled_state_percent": {"O 2p": 95, "Pr 5d": 3, "the rest": 2}, "shares_of_the_lowest_empty_state_percent": {"Pr 5d": 49, "C 2p": 32, "O 2p": 14, "the rest": 5}}, "ground_state": {"method": "r²SCAN", "program": "our DFT code", "energy_above_hull_meV_per_atom": 0, "magnetic_order_without_4f_moments": "none"}, "run_times": {"this_property": ["Our DFT code, r²SCAN single point with density of states (28 atoms, 4×4×4 k-mesh, 9×9×9 k-mesh for the density of states): 1.8 min on 16 vCPUs (Intel Xeon)."]}}